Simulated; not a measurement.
{"material": "amorphous SiO₂/largely crystalline HfO₂ with an oxide layer of 50% C and 50% Gd", "family": "dipole layers between amorphous silica and largely crystalline hafnia", "design": {"dopant": "Gd", "codopant": "C", "share": 50}, "added_cations_1e14_per_cm2": {"C": 3.63, "Gd": 3.63}, "method": "Learned potentials made this structure. NEP89 quenched the two films, and PET-MAD relaxed them, and then, with every mass set to 25 u, melted the middle of the stack at 5000 K, held it at 3200 K for 4.5 ps, cooled it to 1400 K in 9 ps and then to 100 K, and relaxed it. r²SCAN in VASP at 420 eV (PAW, Γ point, dipole correction) then relaxed it for up to 12 steps, towards 0.12 eV/Å. Atoms tagged 0 stayed where the potentials put them, and those tagged 2 moved as one body. A threshold shift is the vacuum step of a blank, which is the same stack with a layer of HfO₂, less this stack's. The learned potential is poor for open 4f shells, so it melted Y in place of Gd, and only the DFT relaxation tells the two apart. There Gd is trivalent, with its 4f electrons held in the core, so their levels are left out of the gap. In trials with C alone, no chain of bonds joined the silica to the hafnia in 12 of 16 cells. The shift of such a cell is that of two separate faces with the oxide between them, and not of a bonded gate stack. About half of the carbon was free CO₂. Our DFT code has no PAW file of Eu, Gd or Yb with 4f in the core, so VASP calculated these cells. The undoped ones are our DFT code's.", "check_against_measurements": "This method missed its check: for six elements, differences between mean shifts were 0.32 V off, where 0.25 was allowed and predicting no change gives 0.44. That supports a large change's direction, and not its size. The other quantities are unchecked. No measured shift was compared for C. Measured with Gd alone, in other stacks: about −0.35 V from a cap of unknown dose, though +0.11 V without the gate's silicon overlayer (Caraveo-Frescas et al., Applied Physics Letters, 2012).", "limits": "There is no silicon channel, gate metal or fixed charge, and the layer was put at the interface by hand. The potentials have no explicit long-range electrostatics. PET-MAD's energies favour large dipoles more than r²SCAN's do, so it probably exaggerates differences between layers. The slab's free faces can set its gap. The melt's height is fixed by an assumed volume for each oxide, which the added thickness mostly repeats.", "note": "This is one small glass. Its step scatters from glass to glass by 0.6 to 1.2 V, depending on the layer, so only the mean of many is a prediction. A state's shares are of its weight inside VASP's PAW spheres, and another division would give other shares.", "zero_of_the_shifts": "The blank only adds HfO₂ to HfO₂, which should shift nothing, yet its vacuum step lies 0.26 ± 0.05 V from that of the stack with no layer, for an unknown cause. So the zero of these shifts is unsure by about that much, and those from the blank were mostly more negative than the measured ones.", "threshold_shift_of_all_cells_V": {"mean": -0.53, "standard_error": 0.09, "cells": 125, "mean_from_the_stack_with_no_layer": -0.276}, "r2SCAN": {"vacuum_step_hafnia_less_silica_eV": -1.282, "slab_gap_eV": 4.491, "highest_filled_state_shares": {"Si": 0.0, "O": 0.95, "Hf": 0.0, "Gd": 0.04, "C": 0.0}, "lowest_empty_state_shares": {"Si": 0.0, "O": 0.15, "Hf": 0.85, "Gd": 0.0, "C": 0.0}, "threshold_shift_V": -0.8, "largest_force_left_eV_per_angstrom": 0.739, "dopants": {"C": {"effective_coordination_number": 2.45, "oxygen_bond_angstrom": 1.224, "share_of_its_oxygens_on_Si": 0.2, "share_of_its_oxygens_on_Hf": 0.2}, "Gd": {"effective_coordination_number": 5.22, "oxygen_bond_angstrom": 2.27, "share_of_its_oxygens_on_Si": 0.43, "share_of_its_oxygens_on_Hf": 0.43}}, "Si_O_Si_bridges": 43, "oxygens_on_one_Si": 10, "O_O_bonds": 0}, "structure_from_the_learned_potentials": {"cell_angstrom": [10.5, 10.5, 30.0], "elements": "Si Si Si O O Si O Si O O O O O Si O Si O Si O O O Si O O Si O O O O O Si Si Si O Si Si O Si O O O O Si O Si O O O O O Si Si O O O Si Si O O O Si O O Si O O O O O O O O Hf O O O Hf O O O O O O O O O O O Hf Hf O O O O Hf O Hf Hf Hf Hf Hf O O O O Hf O Hf O Hf Hf O O O O Hf O O Hf O Hf Hf Hf O O Hf Hf O Hf Hf O O O O Hf O O O O O O O O O O O O O Gd Gd O C O O C O O O Gd O O C O C O Gd", "tags": "1000001001111010101000100000111111001100000110100011111111101111011010001222122122122221111112211121212112121222112111222112211122122121112212211111111111111111111111", "positions_angstrom": [[3.003, 6.143, 11.521], [4.351, 6.326, 8.957], [2.448, 8.462, 8.108], [2.838, 4.144, 6.268], [7.627, 9.33, 5.41], [5.653, 1.527, 7.857], [5.137, 0.783, 9.194], [7.677, 0.293, 6.104], [6.146, 0.677, 6.538], [2.796, 3.151, 14.556], [4.142, 9.729, 13.592], [4.281, 6.224, 10.561], [3.112, 7.566, 12.336], [7.079, 5.138, 6.21], [7.686, 9.97, 11.516], [1.261, 4.443, 6.518], [2.275, 3.209, 10.046], [0.442, 7.311, 6.458], [8.128, 2.84, 19.114], [1.574, 8.473, 6.724], [0.241, 3.421, 5.716], [9.214, 2.897, 6.033], [10.313, 4.048, 10.534], [8.537, 1.519, 5.374], [8.112, 7.9, 6.04], [5.745, 7.101, 8.798], [7.882, 7.853, 7.661], [10.353, 6.924, 7.909], [1.199, 1.973, 12.148], [10.337, 10.21, 11.784], [10.439, 7.74, 9.394], [9.111, 10.189, 10.708], [8.706, 6.578, 11.441], [10.147, 6.82, 10.732], [7.291, 6.694, 8.65], [4.309, 4.074, 6.946], [7.302, 9.425, 14.222], [7.285, 8.884, 12.662], [3.362, 9.729, 8.456], [4.557, 2.524, 7.259], [8.149, 4.062, 5.649], [8.451, 0.153, 7.522], [8.473, 1.536, 8.391], [9.409, 8.984, 9.654], [3.947, 10.388, 9.789], [7.405, 5.312, 7.802], [1.43, 8.361, 9.383], [3.285, 7.091, 8.022], [7.002, 2.208, 8.46], [9.685, 7.836, 5.606], [4.32, 8.699, 12.369], [8.202, 5.145, 14.104], [7.754, 6.522, 10.16], [1.853, 5.714, 10.448], [8.322, 5.265, 12.387], [0.295, 0.751, 12.96], [2.516, 2.118, 11.186], [9.01, 1.083, 9.864], [7.408, 6.294, 14.867], [4.376, 4.826, 8.381], [3.64, 3.659, 13.325], [5.861, 8.114, 12.501], [3.764, 2.547, 12.142], [1.159, 4.368, 9.756], [0.984, 4.418, 8.137], [2.774, 0.717, 10.496], [4.42, 9.326, 10.873], [9.368, 2.627, 7.631], [8.455, 7.762, 12.511], [7.318, 6.586, 5.476], [1.026, 5.926, 5.88], [5.529, 4.662, 6.021], [1.389, 9.84, 20.41], [3.769, 6.393, 22.804], [6.256, 1.147, 24.563], [3.769, 9.892, 22.806], [6.5, 2.868, 20.454], [6.298, 6.393, 22.606], [1.051, 6.389, 22.627], [5.058, 4.617, 20.963], [6.255, 4.644, 24.56], [3.456, 1.139, 24.624], [5.065, 1.186, 20.913], [8.696, 8.141, 24.626], [1.01, 4.64, 24.583], [6.256, 8.15, 24.556], [9.025, 2.886, 22.812], [7.545, 4.635, 20.761], [6.284, 10.044, 20.502], [3.812, 1.144, 18.898], [5.429, 8.148, 20.822], [2.405, 4.598, 20.784], [7.967, 6.699, 19.411], [6.298, 9.9, 22.602], [2.308, 6.39, 24.207], [0.657, 7.834, 15.255], [1.376, 6.44, 20.431], [9.045, 4.862, 19.414], [10.143, 1.138, 23.106], [9.05, 1.009, 19.546], [7.549, 9.891, 24.191], [2.503, 8.123, 20.571], [1.052, 9.891, 22.626], [10.434, 9.981, 18.947], [2.43, 1.153, 20.588], [2.307, 2.889, 24.206], [7.963, 9.66, 19.45], [10.14, 4.638, 23.109], [2.715, 8.2, 16.256], [7.548, 6.391, 24.193], [2.307, 9.89, 24.207], [9.025, 9.889, 22.81], [10.421, 8.174, 20.913], [5.208, 10.115, 18.85], [6.3, 2.889, 22.604], [1.368, 2.85, 20.474], [2.663, 6.21, 18.819], [7.583, 1.148, 20.893], [7.548, 2.887, 24.192], [3.456, 8.14, 24.623], [4.887, 4.643, 23.087], [7.404, 8.065, 15.739], [6.316, 6.277, 20.478], [1.053, 2.884, 22.624], [3.771, 2.892, 22.808], [9.348, 8.203, 18.953], [3.825, 4.585, 19.292], [7.328, 3.701, 14.363], [4.886, 8.144, 23.085], [4.888, 1.142, 23.086], [3.748, 0.94, 16.742], [1.012, 8.142, 24.584], [8.694, 4.637, 24.624], [10.355, 4.525, 20.862], [10.141, 8.14, 23.109], [2.623, 2.976, 18.775], [2.621, 9.944, 18.77], [5.211, 6.133, 18.848], [1.012, 1.142, 24.584], [8.698, 1.137, 24.625], [10.384, 1.2, 20.988], [9.026, 6.39, 22.814], [3.455, 4.642, 24.622], [5.721, 8.667, 16.426], [5.166, 2.912, 18.933], [0.085, 2.435, 18.786], [9.693, 4.746, 14.399], [5.843, 2.08, 14.636], [10.0, 3.53, 12.578], [5.136, 10.459, 15.308], [8.816, 8.235, 17.042], [6.121, 3.226, 14.26], [3.024, 5.013, 12.692], [5.942, 4.005, 10.481], [10.388, 3.028, 17.595], [1.204, 0.237, 14.169], [9.551, 1.65, 13.396], [5.237, 4.046, 13.731], [1.976, 1.562, 15.655], [0.177, 2.371, 16.578], [9.892, 4.182, 17.589], [1.679, 8.012, 15.744], [10.442, 6.43, 18.989], [6.619, 3.285, 11.068], [7.302, 2.579, 11.694], [3.929, 8.135, 18.744]]}, "structure_after_r2SCAN": {"cell_angstrom": [10.5, 10.5, 30.0], "elements": "Si Si Si O O Si O Si O O O O O Si O Si O Si O O O Si O O Si O O O O O Si Si Si O Si Si O Si O O O O Si O Si O O O O O Si Si O O O Si Si O O O Si O O Si O O O O O O O O Hf O O O Hf O O O O O O O O O O O Hf Hf O O O O Hf O Hf Hf Hf Hf Hf O O O O Hf O Hf O Hf Hf O O O O Hf O O Hf O Hf Hf Hf O O Hf Hf O Hf Hf O O O O Hf O O O O O O O O O O O O O Gd Gd O C O O C O O O Gd O O C O C O Gd", "tags": "1000001001111010101000100000111111001100000110100011111111101111011010001222122122122221111112211121212112121222112111222112211122122121112212211111111111111111111111", "positions_angstrom": [[3.019, 6.118, 11.547], [4.351, 6.326, 8.957], [2.448, 8.462, 8.108], [2.838, 4.144, 6.268], [7.627, 9.33, 5.41], [5.653, 1.527, 7.857], [5.138, 0.788, 9.195], [7.677, 0.293, 6.104], [6.146, 0.677, 6.538], [2.893, 3.157, 14.605], [4.286, 9.708, 13.524], [4.271, 6.217, 10.552], [3.146, 7.562, 12.332], [7.079, 5.138, 6.21], [7.742, 9.909, 11.443], [1.261, 4.443, 6.518], [2.216, 3.142, 10.042], [0.442, 7.311, 6.458], [8.333, 2.934, 18.65], [1.574, 8.473, 6.724], [0.241, 3.421, 5.716], [9.214, 2.897, 6.033], [10.254, 4.016, 10.454], [8.537, 1.519, 5.374], [8.112, 7.9, 6.04], [5.745, 7.101, 8.798], [7.882, 7.853, 7.661], [10.353, 6.924, 7.909], [1.131, 1.877, 12.127], [10.455, 10.054, 11.63], [10.454, 7.722, 9.376], [9.165, 10.131, 10.639], [8.74, 6.515, 11.407], [10.166, 6.798, 10.696], [7.291, 6.694, 8.65], [4.309, 4.074, 6.946], [7.336, 9.353, 14.134], [7.333, 8.821, 12.58], [3.362, 9.729, 8.456], [4.557, 2.524, 7.259], [8.149, 4.062, 5.649], [8.451, 0.153, 7.522], [8.473, 1.536, 8.391], [9.403, 8.953, 9.552], [3.96, 10.373, 9.788], [7.405, 5.312, 7.802], [1.446, 8.338, 9.39], [3.285, 7.091, 8.022], [7.002, 2.208, 8.46], [9.685, 7.836, 5.606], [4.385, 8.657, 12.318], [8.366, 5.008, 14.004], [7.767, 6.493, 10.144], [1.854, 5.64, 10.512], [8.27, 5.226, 12.319], [0.349, 0.529, 12.888], [2.47, 2.078, 11.202], [9.045, 1.075, 9.859], [7.679, 6.116, 14.899], [4.376, 4.826, 8.381], [3.685, 3.646, 13.339], [5.92, 8.034, 12.402], [3.71, 2.532, 12.152], [1.141, 4.338, 9.756], [0.984, 4.418, 8.137], [2.8, 0.677, 10.536], [4.466, 9.282, 10.821], [9.368, 2.627, 7.631], [8.51, 7.703, 12.486], [7.318, 6.586, 5.476], [1.026, 5.926, 5.88], [5.529, 4.662, 6.021], [1.597, 9.924, 19.96], [3.962, 6.483, 22.307], [6.449, 1.237, 24.066], [3.962, 9.983, 22.309], [6.716, 2.966, 19.977], [6.491, 6.484, 22.11], [1.244, 6.479, 22.131], [5.254, 4.708, 20.491], [6.448, 4.735, 24.064], [3.65, 1.229, 24.127], [5.258, 1.263, 20.445], [8.889, 8.231, 24.13], [1.204, 4.73, 24.087], [6.449, 8.24, 24.06], [9.218, 2.976, 22.315], [7.746, 4.732, 20.269], [6.498, 10.134, 20.008], [4.027, 1.252, 18.557], [5.635, 8.237, 20.287], [2.602, 4.676, 20.311], [8.17, 6.807, 18.938], [6.491, 9.99, 22.106], [2.501, 6.48, 23.71], [0.932, 7.46, 14.689], [1.591, 6.51, 19.961], [9.246, 4.974, 18.946], [10.336, 1.228, 22.61], [9.252, 1.092, 19.067], [7.742, 9.981, 23.694], [2.672, 8.191, 20.115], [1.245, 9.981, 22.129], [10.663, 10.074, 18.48], [2.602, 1.252, 20.175], [2.5, 2.979, 23.71], [8.202, 9.726, 19.03], [10.333, 4.728, 22.612], [2.78, 8.243, 15.909], [7.742, 6.481, 23.697], [2.5, 9.98, 23.711], [9.218, 9.979, 22.313], [10.602, 8.272, 20.446], [5.498, 10.303, 18.325], [6.493, 2.979, 22.107], [1.549, 2.942, 20.009], [2.875, 6.278, 18.359], [7.769, 1.242, 20.386], [7.741, 2.978, 23.696], [3.649, 8.23, 24.126], [5.08, 4.733, 22.591], [7.528, 7.952, 15.575], [6.515, 6.356, 19.992], [1.246, 2.975, 22.128], [3.964, 2.982, 22.311], [9.583, 8.297, 18.536], [4.019, 4.655, 18.825], [7.45, 3.575, 14.19], [5.079, 8.234, 22.588], [5.081, 1.233, 22.59], [3.917, 1.028, 16.476], [1.205, 8.232, 24.087], [8.888, 4.728, 24.128], [10.548, 4.618, 20.386], [10.334, 8.231, 22.612], [2.817, 3.034, 18.336], [2.865, 10.04, 18.382], [5.438, 6.14, 18.369], [1.205, 1.232, 24.087], [8.891, 1.227, 24.129], [10.559, 1.294, 20.508], [9.219, 6.48, 22.318], [3.648, 4.732, 24.125], [5.827, 8.455, 16.329], [5.368, 3.005, 18.487], [0.281, 2.538, 18.314], [9.842, 4.472, 14.08], [5.953, 1.976, 14.463], [9.621, 3.138, 12.315], [5.312, 10.396, 15.26], [9.055, 8.364, 16.625], [6.222, 3.132, 14.123], [3.149, 5.035, 12.738], [5.796, 3.951, 10.451], [10.454, 3.094, 17.128], [1.341, 0.05, 14.036], [9.499, 1.242, 13.329], [5.332, 3.977, 13.653], [2.014, 1.458, 15.546], [0.041, 2.349, 16.125], [10.047, 4.288, 17.126], [1.85, 7.855, 15.283], [10.647, 6.517, 18.534], [6.538, 3.238, 10.971], [7.282, 2.521, 11.534], [4.173, 8.185, 18.225]]}, "run_times": ["melt and quench of 2 cells with the learned potential PET-MAD, 64 runs (166 atoms): 3,452 to 7,091 s each on 4 vCPUs (AMD EPYC).", "r²SCAN relaxation in VASP, 126 runs (166 atoms): 1,033 to 8,499 s each on 16 vCPUs (AMD EPYC, Intel Xeon).", "HSE06 single point in VASP, 4 runs (166 atoms): 1,476 to 3,916 s each on 16 vCPUs (AMD EPYC)."]}